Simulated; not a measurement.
{"material": "amorphous Al₅₆Si₄₄ oxide", "family": "silicate glasses and oxynitrides", "design": {"base": "Si", "second": "Al", "second_percent": 56, "third": null, "third_percent": 0, "fourth": null, "fourth_percent": 0, "nitrogen": 0}, "nominal_atomic_percent": {"Al": 20.59, "O": 63.24, "Si": 16.18}, "method": "One cell of this glass, which learned potentials quenched from the melt and DFT then relaxed. One cell's values scatter about the glass's. Springs kept the hot anions from pairing. So fast a quench leaves more disorder than a real glass has, and the composition may really crystallise or unmix. VASP then calculated the cells in r²SCAN+rVV10 at one k-point, without spin. A cell counts as relaxed if no force is over 0.15 eV/Å. A learned potential proposes how the ions follow a strain or a field, and directions in which it slides are pinned. That can leave one cell's modulus a fifth too high. The moduli are Voigt's averages, an upper bound. Neighbours are counted within 1.32 times the cation's usual distance to its three nearest anions, and their means are over the cations. The mean bond length averages each kind of bond's median. The formation energy is from the elements' crystals and molecules, whose runs had their own cutoff and k-meshes, with no correction. The electrons' responses are plain r²SCAN's. The spectrum is of independent electrons on a finer mesh, with the empty bands raised by HSE06's shift. Tauc's line is fitted where α is 30,000 to 200,000 per cm, and no gap is given where it ends well below the cells' lowest transitions. The index is at 633 nm, from ε∞ in a finite field, with that spectrum's dispersion.", "check_against_measurements": {"summary": "Against measurements on dense films and bulk glasses of oxides and oxynitrides, this method's mean error, and its root-mean-square error in a change, were: density 1% low and 5% (45 cases); Young's modulus 18% low and 21% (29 cases); index 1% high and 3% (34 cases); dielectric constant κ 3% low and 37% (76 cases); Tauc gap 13% low and 23% (31 cases, and 1 with no value). Over amorphous materials of all sorts, they were 1% high and 2% for 50 bond lengths, and 1% high and 13% for 53 coordination numbers. No formation energy or thermal conductivity was compared.", "properties": {"density": {"bar": "met", "least_change_taken_as_resolved": "12%"}, "Young's modulus": {"bar": "missed, with an error in a change of 21% (23% among films), against a bar of 11% and 64% for predicting no change", "least_change_taken_as_resolved": "26%"}, "refractive index": {"bar": "missed, with an error in a change of 4.1% among films, against a bar of 3.5% and 19% for predicting no change", "least_change_taken_as_resolved": "7%"}, "dielectric constant κ": {"bar": "missed, with an error in a change of 37% (45% among films), against a bar of 15% and 90% for predicting no change", "least_change_taken_as_resolved": "57%"}, "Tauc gap": {"bar": "missed, with an error in a change of 23%, against a bar of 9% and 39% for predicting no change", "least_change_taken_as_resolved": "26%"}, "mean bond length": {"bar": "missed, with an error in a change of 2.7% among films, against a bar of 2% and 22% for predicting no change", "least_change_taken_as_resolved": "4%"}, "mean coordination number": {"bar": "missed, with an error in a change of 13% (15% among films), against a bar of 10% and 69% for predicting no change", "least_change_taken_as_resolved": "17%"}}}, "atoms_in_the_cell": {"Al": 20, "O": 62, "Si": 16}, "density_g_per_cm3": 2.76, "youngs_modulus_gpa": 104.402, "mean_coordination": 4.25, "mean_bond_length_angstrom": 1.73, "formation_energy_ev_per_atom": -3.048, "static_dielectric_constant": 6.612, "refractive_index": 1.591, "tauc_gap_ev": 6.126, "bulk_modulus_gpa": 70.376, "shear_modulus_gpa": 41.669, "electronic_dielectric_constant": 2.498, "hse06_gap_between_levels_at_gamma_ev": 5.816, "failures": [], "structure_from_the_learned_potential": {"cubic_cell_side_angstrom": 10.62, "positions_angstrom": {"Al": [[3.311, 7.586, 0.221], [9.026, 1.029, 10.436], [4.728, 2.691, 6.84], [8.208, 4.72, 4.077], [8.92, 9.829, 6.395], [1.041, 9.144, 4.429], [4.443, 2.219, 2.763], [9.531, 7.432, 2.583], [5.495, 5.598, 5.972], [3.532, 7.984, 4.804], [1.083, 1.801, 5.455], [3.979, 2.629, 9.893], [3.234, 4.63, 4.576], [1.6, 6.943, 2.784], [6.963, 7.593, 4.89], [6.147, 0.915, 0.832], [1.981, 3.331, 8.052], [3.676, 10.557, 8.142], [6.254, 8.585, 7.696], [8.453, 7.422, 8.633]], "O": [[3.858, 1.031, 6.677], [6.208, 2.042, 7.415], [2.031, 8.28, 5.782], [6.115, 7.718, 3.374], [6.755, 7.763, 9.206], [2.984, 6.937, 9.278], [8.54, 3.58, 6.63], [4.235, 1.477, 4.256], [8.08, 8.79, 7.513], [7.958, 0.62, 3.53], [1.778, 2.794, 9.76], [4.96, 7.648, 0.485], [7.663, 3.543, 9.061], [0.26, 6.897, 1.474], [10.129, 2.264, 4.861], [8.511, 3.464, 2.34], [8.565, 5.858, 7.948], [3.77, 3.136, 8.245], [7.02, 5.723, 4.957], [0.847, 5.625, 9.826], [3.465, 0.798, 9.743], [8.801, 8.973, 2.301], [4.291, 0.874, 1.491], [4.329, 9.518, 5.089], [8.188, 8.973, 4.886], [7.945, 1.27, 1.184], [7.337, 7.398, 0.968], [3.829, 3.945, 2.932], [3.019, 6.247, 1.549], [6.353, 9.881, 0.358], [1.779, 5.519, 3.842], [7.932, 0.935, 9.14], [8.459, 0.862, 6.259], [6.128, 2.2, 2.315], [5.665, 5.471, 1.971], [2.507, 8.344, 3.376], [10.607, 9.471, 6.515], [2.783, 9.227, 0.582], [1.246, 2.139, 7.11], [5.129, 9.709, 8.189], [1.996, 0.285, 4.93], [4.05, 3.929, 0.438], [1.792, 1.074, 1.093], [9.382, 5.058, 0.533], [10.111, 2.507, 0.43], [0.159, 7.654, 3.781], [9.527, 7.509, 9.968], [5.946, 7.504, 6.338], [6.193, 4.84, 7.38], [8.212, 6.18, 2.862], [2.21, 9.689, 8.02], [4.046, 6.273, 4.989], [4.492, 3.971, 5.654], [0.799, 7.393, 7.903], [1.95, 5.008, 7.592], [7.661, 2.903, 4.394], [5.734, 2.013, 10.056], [10.606, 0.502, 9.898], [0.473, 3.878, 2.344], [1.795, 3.34, 4.688], [10.344, 10.255, 4.003], [9.898, 4.876, 4.462]], "Si": [[3.637, 0.333, 5.186], [9.794, 3.784, 1.396], [10.297, 6.309, 0.034], [4.132, 4.985, 1.633], [7.693, 2.046, 2.788], [1.72, 6.237, 8.589], [0.881, 1.689, 10.509], [3.064, 0.156, 0.615], [8.849, 9.9, 3.589], [6.689, 6.705, 2.263], [0.653, 4.29, 3.929], [6.324, 8.314, 0.079], [7.735, 4.51, 7.731], [6.897, 2.114, 8.842], [8.703, 2.31, 5.631], [1.274, 8.748, 7.168]]}}, "structure_relaxed_by_dft": {"cubic_cell_side_angstrom": 10.603, "positions_angstrom": {"Al": [[3.292, 7.57, 0.215], [9.008, 1.024, 10.419], [4.715, 2.675, 6.823], [8.196, 4.718, 4.07], [8.923, 9.804, 6.363], [1.023, 9.142, 4.459], [4.42, 2.231, 2.744], [9.519, 7.42, 2.597], [5.492, 5.591, 5.968], [3.547, 7.976, 4.783], [1.08, 1.795, 5.444], [3.962, 2.619, 9.878], [3.234, 4.629, 4.578], [1.595, 6.945, 2.797], [6.952, 7.588, 4.877], [6.128, 0.915, 0.835], [1.976, 3.312, 8.035], [3.66, 10.537, 8.13], [6.26, 8.584, 7.678], [8.459, 7.417, 8.629]], "O": [[3.853, 1.022, 6.667], [6.203, 2.046, 7.391], [2.071, 8.25, 5.783], [6.114, 7.717, 3.357], [6.758, 7.762, 9.184], [2.978, 6.918, 9.25], [8.527, 3.579, 6.63], [4.211, 1.491, 4.239], [8.095, 8.771, 7.492], [7.923, 0.617, 3.526], [1.779, 2.79, 9.748], [4.943, 7.637, 0.468], [7.654, 3.526, 9.062], [0.266, 6.873, 1.493], [10.113, 2.271, 4.848], [8.492, 3.465, 2.348], [8.586, 5.842, 7.972], [3.761, 3.119, 8.227], [7.008, 5.719, 4.946], [0.846, 5.613, 9.817], [3.444, 0.792, 9.725], [8.79, 8.954, 2.278], [4.28, 0.876, 1.483], [4.346, 9.51, 5.07], [8.18, 8.961, 4.862], [7.927, 1.275, 1.182], [7.322, 7.371, 0.952], [3.817, 3.95, 2.937], [3.009, 6.237, 1.543], [6.343, 9.864, 0.367], [1.781, 5.516, 3.846], [7.918, 0.915, 9.119], [8.462, 0.853, 6.251], [6.105, 2.207, 2.307], [5.653, 5.458, 1.973], [2.504, 8.342, 3.374], [0.017, 9.424, 6.416], [2.756, 9.206, 0.578], [1.235, 2.114, 7.104], [5.116, 9.689, 8.178], [1.99, 0.278, 4.928], [4.037, 3.9, 0.451], [1.783, 1.078, 1.106], [9.36, 5.056, 0.536], [10.087, 2.502, 0.432], [0.157, 7.65, 3.799], [9.53, 7.523, 9.969], [5.943, 7.504, 6.325], [6.194, 4.863, 7.388], [8.204, 6.169, 2.856], [2.191, 9.675, 8.011], [4.055, 6.265, 4.976], [4.493, 3.967, 5.654], [0.781, 7.374, 7.884], [1.93, 4.987, 7.568], [7.64, 2.901, 4.396], [5.714, 1.997, 10.032], [10.588, 0.49, 9.888], [0.471, 3.873, 2.349], [1.797, 3.334, 4.692], [10.331, 10.261, 3.958], [9.881, 4.883, 4.464]], "Si": [[3.638, 0.334, 5.169], [9.774, 3.782, 1.4], [10.284, 6.306, 0.045], [4.119, 4.976, 1.631], [7.668, 2.048, 2.786], [1.707, 6.217, 8.567], [0.875, 1.686, 10.496], [3.05, 0.152, 0.617], [8.832, 9.892, 3.56], [6.682, 6.689, 2.253], [0.653, 4.288, 3.939], [6.313, 8.3, 0.073], [7.731, 4.508, 7.741], [6.883, 2.099, 8.827], [8.686, 2.309, 5.629], [1.286, 8.715, 7.144]]}}, "run_times": ["melt and quench on the learned potential PET-MAD-S 1.6 (with VASP's single points, to correct its pressure), 5 runs (98 atoms): 3,526 to 5,509 s each on 4 vCPUs (AMD EPYC, Intel Xeon).", "r²SCAN+rVV10 relaxation in VASP, 6 runs (98 to 103 atoms): 179 to 412 s each on 16 vCPUs (AMD EPYC, Intel Xeon).", "r²SCAN response to a field in VASP, 4 runs (98 to 103 atoms): 482 to 956 s each on 16 vCPUs (AMD EPYC, Intel Xeon).", "r²SCAN+rVV10 force constants in VASP, 4 runs (98 to 103 atoms): 470 to 578 s each on 16 vCPUs (AMD EPYC).", "r²SCAN+rVV10 elastic constants in VASP, 6 runs (98 to 103 atoms): 525 to 834 s each on 16 vCPUs (AMD EPYC).", "HSE06 levels in VASP, 4 runs (98 to 103 atoms): 80 to 139 s each on 16 vCPUs (AMD EPYC, Intel Xeon).", "r²SCAN optical spectrum in VASP, 4 runs (98 to 103 atoms): 331 to 676 s each on 16 vCPUs (AMD EPYC, Intel Xeon).", "melt and quench on the learned potential PET-MAD-S 1.6 (103 atoms): 5,330 s on 4 vCPUs (AMD EPYC)."]}